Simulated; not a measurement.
{"formula": "Ca2AlNbO6", "space_group": "P2_1/c", "property": "the electronic and static permittivities, Born charges and optical vibrations at Γ", "method": {"name": "the dielectric response, starting from the crystal as relaxed in PBE", "program": "our DFT code", "run_in": "PBE", "as_run": ["Our DFT code calculated the response to a field and the vibrations at Γ by perturbation theory in PBE, for the relaxed crystal."], "by_quantity": ["birefringence: PBE, of the electrons alone, at long wavelengths; in size", "refractive index: PBE, of the electrons alone, at long wavelengths"], "in_general": "Perturbation theory gives the electronic permittivity and, except in most magnets, the Born charges. Where it can't take the ground state's functional, another stands in. Harmonic vibrations give the ions' part. Against measurements, r²SCAN's electronic permittivity was typically 5% off (HSE06's 2%), at worst 31% high or 66% low, and the top frequency 3%. Across 120 crystals, r²SCAN's static permittivity was typically 4% off below 20, and 21% above. Our DFT code gives the electrons' response and force constants. A repeat uses VASP. Our own scripts take slopes where runs give only forces or Berry phases, impose symmetry and sum rules, find the modes, and apply Gonze and Lee's formulas."}, "notes": ["Our DFT code calculated the response to a field and the vibrations at Γ by perturbation theory in PBE, for the relaxed crystal."], "structure": {"cell": {"a": 5.398, "b": 5.474, "c": 9.369, "beta": 125.06}, "sites": [["Ca", "4e", 0.2408, 0.0377, 0.7489], ["Al", "2a", 0, 0, 0], ["Nb", "2d", 0.5, 0, 0.5], ["O", "4e", 0.1694, 0.2165, 0.4618], ["O", "4e", 0.2446, 0.7089, 0.461], ["O", "4e", 0.3194, 0.0174, 0.2455]], "relaxed_in": "PBE", "starting_structure": "a calculated one from the Open Quantum Materials Database"}, "values": {"electronic_permittivity": 4.59, "static_permittivity": 27.2, "refractive_index": 2.142, "birefringence": 0.019, "lowest_optical_vibration_at_Γ_in_cm⁻¹": 118, "highest_vibration_at_Γ_without_the_longitudinal_shift_in_cm⁻¹": 790, "highest_vibration_at_Γ_with_the_longitudinal_shift_in_cm⁻¹": 790}, "notes_on_the_results": {"notes": ["Electronic permittivity ε∞, with the ions held: 4.59 along b, and from 4.55 to 4.63 in the plane of a and c, with a mean of 4.59. Well below the gap and above the vibrations, the mean gives a refractive index of 2.142, and the birefringence is 0.019.", "Born charges in e, as means over directions: Ca +2.48, Al +4.02, Nb +6.21, O1 −2.52 (principal values −3.84, −1.87 and −1.85), O2 −2.54 (principal values −3.95, −1.87 and −1.81), O3 −2.53 (principal values −3.89, −1.95 and −1.76).", "Static permittivity, with the ions free and the cell held: 27.5 along b, and from 25.7 to 28.3 in the plane of a and c, with a mean of 27.2. Of the 22.6 that the ions add to the mean, 2.74 comes from the vibration at 284 cm⁻¹ (kinetic energy 48% O and 39% Nb), 2.72 from that at 165 cm⁻¹ (48% O and 41% Ca) and 2.15 from that at 296 cm⁻¹ (45% O, 34% Nb and 11% Al). The lowest vibration that adds 0.1 or more is at 122 cm⁻¹ (48% Ca and 45% Nb), and adds 0.18. The polar vibrations' mean frequency, weighted by what each adds and taken over inverse squares, is 229 cm⁻¹.", "Optical vibrations at Γ, without the longitudinal shift, run from 118 to 790 cm⁻¹, and number 57. The lowest one's kinetic energy is 46% Nb, 37% Ca and 15% O, and the highest one's 100% O. With the field that a long polar wave brings, the polar vibrations reach 756 cm⁻¹ at most, so the highest frequency is still the 790 of one that isn't polar."]}, "run_times": {"this_calculation": ["Our DFT code, PBE DFPT Γ-point phonons, permittivity and Born charges with their ground state (20 atoms, 36 k-points, 144-point k-mesh for the field's response in a reduced basis): 4.1 min on 16 vCPUs (AMD EPYC)."]}}